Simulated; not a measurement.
{"formula": "Ba12Pd6Sb", "space_group": "Im-3", "property": "orbital make-up of the electronic states", "method": {"name": "r²SCAN, with Löwdin's projections of the states", "program": "our DFT code", "known_error": "In our tests on 61 crystals, our DFT code and VASP agreed within 0.05 eV on a centre and 1 point on a share nine times in ten, but another choice of orbitals often changes a share by 10 to 60% of itself, and typically moves a centre by 0.1 eV, or by 0.3 for an early metal's d and 0.7 for a metal's p."}, "notes": ["Our DFT code projects the states on free atoms' orbitals, made orthogonal by Löwdin's method, and our own script averages over energy, so counts and shares are approximate.", "The values leave out spin–orbit coupling.", "The remaining notes are on the crystal's structure and ground state.", "r²SCAN can give a metal moments that are too large, or that the real one lacks, and can choose the wrong order."], "caution": "Some of these results are doubtful; see the notes after them.", "values": {"filled_shells": null, "shares_at_the_fermi_level_percent": null}, "structure": {"cell": {"a": 11.378}, "sites": [["Ba", "24g", 0, 0.1803, 0.3094], ["Pd", "12e", 0.1209, 0, 0.5], ["Sb", "2a", 0, 0, 0]], "relaxed_in": "r²SCAN", "starting_structure": "a calculated one from the Alexandria database"}, "ground_state": {"method": "r²SCAN", "program": "our DFT code", "energy_above_hull_meV_per_atom": 47, "magnetic_order": "ferromagnetic"}, "notes_on_the_results": {"notes": ["A run for this analysis departs from the ground state's: a moment differs by 0.91 μB. So one of the two isn't converged, or they are in different states. For that reason its figures, which follow, don't count as the crystal's values. Filled states per atom, of the shells that this analysis covers, with their centre, and in brackets their mean energies around the 10% and the 90% mark: Ba 5p, 6.0 electrons at −14.28 eV (−14.57 to −14.07); Pd 4d, 9.7 electrons at −2.72 eV (−3.35 to −2.11); Sb 5s, 1.9 electrons at −8.65 eV (−8.67 to −8.11); Sb 5p, 4.9 electrons at −1.84 eV (−2.43 to −0.87). Energies are from the Fermi level, and states are counted down to −12 eV, or −17 for Ba 5p, Sb 5s and Sb 5p. A shell may have gaps between its marks, and a little weight in a distant band can pull either one far out.", "A run for this analysis departs from the ground state's: a moment differs by 0.91 μB. So one of the two isn't converged, or they are in different states. For that reason its figures, which follow, don't count as the crystal's values. States at the Fermi level, per eV and per atom of each element: Ba 5d 0.698, Pd 4d 0.088, Sb 5s 0.001 and Sb 5p 0.168. So the states there are 71% Ba 5d, 5% Pd 4d, 1% Sb 5p and 23% in other orbitals. The d shell of Ba is wide enough to take in part of its neighbours' states, so its share can be too high. All the states, of both spins, per eV and atom: 0.618 at the Fermi level. Below it they average 0.591 over 0.3 eV and 0.526 over 1.5 eV, and above it 0.780 and 0.985. Within 1.5 eV of the Fermi level, and averaged over about 0.1 eV, that density is highest (1.78) at +1.45 eV. Unaveraged, it is under 0.002, as in a gap or a very light band, from about −1.68 to −1.23 eV.", "The remaining notes are on the crystal's structure and ground state.", "In its magnetic order, a distortion strains the crystal by up to 0.2% and shifts atoms by up to 0.03 Å, which is averaged out in the structure that is given."]}, "run_times": {"this_property": ["Our DFT code, r²SCAN single point with density of states, 8 runs (19 atoms, 8×8×8 k-mesh for the density of states, spin-polarised): from 5.1 min (5×5×5 k-mesh) to 19 min (7×7×7 k-mesh) on 16 vCPUs, summing to 79 min.", "Of these, the runs added for the analysis of the shells (methods run: r²SCAN) used 9.9 vCPU-hours.", "Of these, the runs added for the analysis of the Fermi level (methods run: r²SCAN) used 11 vCPU-hours.", "A calculation may also rest on runs that weren't added for it."]}}